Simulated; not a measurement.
{"formula": "B4C", "space_group": "Cm", "property": "the elastic constants, and the bulk, shear and Young's moduli", "method": {"name": "small strains, starting from the crystal as relaxed in optB88-vdW", "program": "VASP 6.6.1", "run_in": "optB88-vdW", "as_run": ["VASP strained the relaxed crystal, in optB88-vdW."], "by_quantity": ["elastic constant C₁₁, elastic constant C₁₂, elastic constant C₁₃, elastic constant C₃₃, elastic constant C₄₄, elastic constant C₆₆: optB88-vdW; in the model cell's axes, which needn't be the real crystal's"], "in_general": "The cell is strained slightly along each independent direction, its atoms are relaxed, and the elastic constants are read from the stresses, in the ground state's own method and magnetic order. The moduli are Hill's means for a dense polycrystal at 0 K. They say how a perfect crystal gives at first, and nothing of when it yields or breaks. Our DFT code, VASP or ABINIT gives the forces and stresses, and our own scripts fit the constants to them. Outside our DFT code they also relax the atoms, and they correct VASP's stress for its cutoff.", "caveats": ["Real boron carbide has mostly B₁₁C icosahedra and C–B–C chains, and is rhombohedral because the C takes different places in different icosahedra. In this ordered monoclinic model it always takes the same."]}, "notes": ["VASP strained the relaxed crystal, in optB88-vdW."], "values": {"bulk_modulus_in_GPa": 237, "shear_modulus_in_GPa": 201, "Young's_modulus_in_GPa": 470}, "structure": {"cell": {"a": 8.775, "b": 5.61, "c": 5.059, "beta": 118.83}, "sites": [["B", "2a", 0, 0, 0], ["B", "2a", 0.1854, 0, 0.6572], ["B", "2a", 0.3836, 0, 0.6315], ["B", "2a", 0.6941, 0, 0.8094], ["B", "4b", 0.0247, 0.1626, 0.3241], ["B", "4b", 0.1326, 0.2568, 0.1192], ["B", "4b", 0.2512, 0.2542, 0.5141], ["B", "4b", 0.3573, 0.1612, 0.3047], ["C", "2a", 0.1966, 0, 0.9939], ["C", "2a", 0.5731, 0, 0.9239], ["C", "2a", 0.8173, 0, 0.7012]], "relaxed_in": "optB88-vdW", "starting_structure": "a calculated one from the Materials Project"}, "notes_on_the_results": {"notes": ["Elastic constants in GPa (atoms relaxed under strains of about 1%, x along a and y in the plane of a and b): C₁₁ = 499, C₁₂ = 94.9, C₁₃ = 91.7, C₂₂ = 542, C₂₃ = 86.8, C₃₃ = 547, C₄₄ = 206, C₅₅ = 195, C₆₆ = 185, C₁₅ = −32.0, C₂₅ = 44.1, C₃₅ = 34.2, C₄₆ = 32.2.", "A polycrystal, by Hill's mean: bulk modulus 237 GPa, shear modulus 201 GPa, Young's modulus 470 GPa, Poisson's ratio 0.17."]}, "run_times": {"this_calculation": ["The learned potential PET-OMat, finite-difference Hessian to precondition DFT's relaxation, 9 runs (15 atoms): 9 to 15 s each on 4 vCPUs (AMD EPYC), summing to 1.8 min.", "VASP, optB88-vdW relaxation in a fixed cell for the elastic constants, 9 runs (15 atoms, 180 k-points): from 50 s (2 steps) to 3.6 min (4 steps) on 32 vCPUs (AMD EPYC), summing to 18 min.", "Together these used 9.9 vCPU-hours."]}}